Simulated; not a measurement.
{"formula": "ZrFeB4", "space_group": "Cmmm", "property": "altermagnetism and spin splitting", "method": {"name": "r²SCAN", "program": "dft", "known_error": "Its classing of a given order agreed with a second analysis for all 137 antiferromagnets in our tests, so it is as sure as the calculated order and structure."}, "notes": ["The remaining notes are on the crystal's structure and ground state.", "r²SCAN can give a metal moments that are too large, or that the real one lacks, and can choose the wrong order."], "structure": {"cell": {"a": 7.098, "b": 9.079, "c": 3.28}, "sites": [["Zr", "4i", 0, 0.1979, 0], ["Fe", "4g", 0.3228, 0, 0], ["B", "4h", 0.1225, 0, 0.5], ["B", "4j", 0, 0.4068, 0.5], ["B", "8q", 0.2236, 0.3421, 0.5]], "relaxed_in": "r²SCAN", "starting_structure": "a calculated one, made by putting other elements into a structure from the Materials Project or the Crystallography Open Database and relaxing it with the learned potential PET-OMat"}, "values": {"is_altermagnet": false, "largest_spin_moment_within_a_sphere_μB": 1.39}, "ground_state": {"method": "r²SCAN", "program": "dft", "energy_above_hull_meV_per_atom": 0, "magnetic_order": "antiferromagnetic"}, "notes_on_the_results": {"notes": ["In the calculated order, spins are parallel out to 2.52 Å, and opposed in all of the Fe–Fe pairs at 3.28 Å and in all at 4.13 Å. The real crystal's pattern can be another.", "It isn't an altermagnet, since a translation takes one spin's atoms to the other's, which makes the two spins' bands the same at every k-point. None of the orders that were searched is one."]}}